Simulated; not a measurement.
{"formula": "Sr2GaSi2", "space_group": "C2/m", "property": "Bader charges", "method": {"name": "r²SCAN, with Bader's analysis of the density", "program": "our DFT code", "known_error": "In our tests on over 100 crystals, our DFT code's and VASP's mean charges of an element differed by 0.01 e in the median, and by about 0.3 e at most, in perchlorates, where our DFT code's match a calculation with all the electrons."}, "notes": ["Sites are numbered by element in the order of the structure's list, and are given only where an element's atoms differ by 0.05 e or more.", "A Bader charge is not an oxidation state: in a salt it's usually smaller, and in an alloy it also counts how the atoms share the space.", "Our own script averages the atoms' charges, and gives any maximum of the density on a bond between two like atoms of a non-metal or metalloid to those atoms.", "Electrons between the atoms, as in an electride, count as an atom's unless the density has a maximum there."], "structure": {"cell": {"a": 11.762, "b": 4.431, "c": 10.796, "beta": 114.38}, "sites": [["Sr", "4i", 0.1105, 0, 0.4085], ["Sr", "4i", 0.2811, 0, 0.8475], ["Ga", "4i", 0.4505, 0, 0.1889], ["Si", "4i", 0.0379, 0, 0.9159], ["Si", "4i", 0.4017, 0, 0.3913]], "relaxed_in": "r²SCAN", "starting_structure": "a calculated one from the Alexandria database"}, "values": {"mean_charges_e": {"Sr": 1.32, "Ga": -0.58, "Si": -1.03}, "charges_of_unlike_sites_e": {"Sr1": 1.29, "Sr2": 1.36, "Si1": -0.81, "Si2": -1.25}, "mean_basin_volumes_Å3": {"Sr": 20.6, "Ga": 25.9, "Si": 30.5}}, "ground_state": {"method": "r²SCAN", "program": "our DFT code", "energy_above_hull_meV_per_atom": 70, "magnetic_order": "none"}, "run_times": {"this_property": ["Our DFT code, r²SCAN single point with Bader charges (10 atoms, 400 k-points): 13 s on 16 vCPUs (AMD EPYC)."]}}